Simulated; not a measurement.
{"formula": "ScRhSi2", "space_group": "Pnma", "property": "surface energy and work function", "of": {"face": "(1 0 1)", "termination": "Sc, with Si at 0.18 Å beneath it as cut"}, "method": {"name": "r²SCAN on a slab", "program": "dft", "known_error": "In our r²SCAN tests, work functions were 0.2 eV too low on average and up to 0.7 (37 faces of 16 crystals), and five elements' mean surface energies within 21% of measurement; compounds' are untested."}, "notes": ["The surface stress is rough: in our test on one face of a metal, it went from 0.8 to 1.9 N/m with the mesh and the thickness.", "The cut breaks 13.1 Sc–Si (2.76 to 2.80 Å), 13.1 Si–Si (2.49 to 2.64 Å), 8.7 Sc–Rh (3.11 Å), 4.4 Rh–Si (2.41 Å) and 4.4 Sc–Sc (3.41 Å) bonds per nm², for the two new faces together.", "The slab is bare and stoichiometric. A learned potential (PET-OMat) chose its cut and starting positions, from which r²SCAN relaxed it. A reconstruction may have been missed, and no other thickness was tried."], "values": {"surface_energy_J_per_m2": 1.74, "work_function_eV": 4.46, "tensile_surface_stress_averaged_over_directions_N_per_m": 2.6, "outer_atoms_move_out_from_slab_middle_A": {"Sc": -0.07}}, "structure": {"cell": {"a": 6.308, "b": 4.025, "c": 9.52}, "sites": [["Sc", "4c", 0.239, 0.25, 0.3179], ["Rh", "4c", 0.0838, 0.25, 0.5991], ["Si", "4c", 0.2324, 0.25, 0.0284], ["Si", "4c", 0.4556, 0.25, 0.6579]], "relaxed_in": "r²SCAN", "starting_structure": "a measured one from the Crystallography Open Database", "slab": {"atoms": 32, "thickness_A": 10.5, "surface_cell": {"a": 4.03, "b": 11.42, "gamma": 90.0}}}, "ground_state": {"method": "r²SCAN", "program": "dft", "energy_above_hull_meV_per_atom": 0, "magnetic_order": "none"}, "run_times": {"this_property": ["The learned potential PET-OMat, first guess at the structure, which DFT may not use (16 atoms): 13 s on 4 vCPUs (AMD EPYC).", "The learned potential PET-OMat, screening and relaxations of candidate slabs, 4 runs (at most 112 atoms): from 53 s (1 face) to 3.5 min (13 faces) on 16 vCPUs, summing to 6.5 min.", "r²SCAN relaxation in a fixed cell, 3 runs (32 atoms, cell with vacuum): from 30 s (36 k-points, 6 steps) to 59 s (54 k-points, 7 steps) on 16 vCPUs (AMD EPYC), summing to 2.3 min.", "r²SCAN single point, 6 runs: from 18 s (16 atoms, 882 k-points) to 49 s (32 atoms, 84 k-points, cell with vacuum) on 16 vCPUs (AMD EPYC), summing to 3.3 min.", "Together these used 3.2 vCPU-hours.", "These runs were for 3 cuts of its faces together."]}}